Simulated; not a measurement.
{"formula": "AgCu2O2(SO4)2", "space_group": "C2/m", "property": "electric field gradients and quadrupole couplings", "method": {"name": "r²SCAN", "program": "dft", "known_error": "These runs use the DFT code's usual PAW data, as the ground state did."}, "notes": ["The gradients are for atoms at rest. Vzz is the tensor's principal value of largest size. A coupling is the size of eQVzz/h, for the isotope's tabulated quadrupole moment Q (Stone, IAEA, INDC(NDS)-0833, 2021). A site's number counts its element's sites in the structure's order.", "The gradients are those of the magnetic state, whose order, uneven filling of the orbitals or slight distortion can give a site a gradient or an asymmetry that the structure's symmetry forbids. Where it makes a site's atoms differ, the largest is given. An NQR line leaves out the hyperfine field of that order, which would split it.", "The remaining notes are on the crystal's structure and ground state.", "r²SCAN binds monovalent Cu in oxides too weakly against divalent Cu and the metal, by about 0.1 eV for each Cu atom in our test against measurement. So it makes Cu₂O unstable against CuO and Cu, though the real one is stable.", "Without a U, r²SCAN can turn an insulating oxide or halide with moments into a metal.", "r²SCAN can give a metal moments that are too large, or that the real one lacks, and can choose the wrong order."], "caution": "Some of these results are doubtful; see the notes after them.", "values": {"sites": {"Ag": {"Vzz_1e21_V_per_m2": -1.71, "asymmetry": 0.09}, "Cu": {"Vzz_1e21_V_per_m2": -16.5, "asymmetry": 0.22, "Vzz_axis": "at 83° to its shortest bond (to O)", "isotope": "63Cu", "quadrupole_coupling_size_MHz": 87.6, "highest_NQR_line_MHz": 44.2}, "S": {"Vzz_1e21_V_per_m2": -3.98, "asymmetry": 0.82, "isotope": "33S", "quadrupole_coupling_size_MHz": 6.68, "highest_NQR_line_MHz": 3.69}, "O1": {"Vzz_1e21_V_per_m2": -5.17, "asymmetry": 0.69, "isotope": "17O", "quadrupole_coupling_size_MHz": 3.2, "highest_NQR_line_MHz": 0.891}, "O2": {"Vzz_1e21_V_per_m2": 11.5, "asymmetry": 0.09, "isotope": "17O", "quadrupole_coupling_size_MHz": 7.13, "highest_NQR_line_MHz": 2.14}, "O3": {"Vzz_1e21_V_per_m2": 13.2, "asymmetry": 0.03, "isotope": "17O", "quadrupole_coupling_size_MHz": 8.19, "highest_NQR_line_MHz": 2.46}, "O4": {"Vzz_1e21_V_per_m2": -13.8, "asymmetry": 0.95, "isotope": "17O", "quadrupole_coupling_size_MHz": 8.52, "highest_NQR_line_MHz": 2.27}}}, "structure": {"cell": {"a": 8.705, "b": 5.9, "c": 7.951, "beta": 119.39}, "sites": [["Ag", "2a", 0, 0, 0], ["Cu", "4f", 0.25, 0.25, 0.5], ["S", "4i", 0.4255, 0, 0.208], ["O", "4i", 0.1628, 0, 0.545], ["O", "4i", 0.306, 0, 0.0026], ["O", "4i", 0.3355, 0, 0.3222], ["O", "8j", 0.0421, 0.2905, 0.2568]], "relaxed_in": "r²SCAN", "starting_structure": "a calculated one from the Materials Project"}, "ground_state": {"method": "r²SCAN", "program": "dft", "energy_above_hull_meV_per_atom": 147, "magnetic_order": "ferromagnetic", "kind_of_order_is_decided_in_this_method": false}, "notes_on_the_results": {"notes": ["By Löwdin's projections in the DFT code, Cu's d orbitals hold 9.12 electrons, and dxy + dx²−y² − (dxz + dyz)/2 − dz² is −0.68, with z along the axis of Vzz. These counts move charge from anions to cations, so they compare only between sites with like neighbours, and to about 0.03 electron. A positive imbalance makes Vzz more positive, but uneven p orbitals, which aren't counted, often outweigh it.", "At Ag, S, O1, O2, O3 and O4, a coarser mesh of k-points may change the gradient by up to a quarter, or by 0.04 × 10²¹ V/m² where it is small.", "Where the asymmetry is near 1, Vzz's sign and axis say little.", "The remaining notes are on the crystal's structure and ground state.", "The magnetic order is undecided, since the lowest states are too close to rank with confidence."]}, "run_times": {"this_property": ["r²SCAN single point with electric field gradients (15 atoms, 1,152 k-points, spin-polarised): 44 s on 16 vCPUs (Intel Xeon).", "r²SCAN single point with electric field gradients on a coarser k-mesh as a check (15 atoms, 576 k-points, spin-polarised): 40 s on 16 vCPUs (Intel Xeon).", "r²SCAN single point (15 atoms, 384 k-points, spin-polarised): 39 s on 16 vCPUs (AMD EPYC).", "Together these used 33 vCPU-minutes."]}}